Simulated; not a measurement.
{"formula": "HfIrAu", "space_group": "I4mm", "property": "electric field gradients and quadrupole couplings", "method": {"name": "r²SCAN", "program": "dft", "known_error": "These runs use's own PAW data, which differ from the ground state's."}, "notes": ["The gradients are for atoms at rest. Vzz is the tensor's principal value of largest size. A coupling is the size of eQVzz/h, for the isotope's tabulated quadrupole moment Q (Stone, IAEA, INDC(NDS)-0833, 2021).", "Spin–orbit coupling is left out, which can move the gradients at and beside Hf, Ir and Au. In our tests it moved some heavy elements' by next to nothing, and Bi's in Bi₂Se₃ by over half."], "caution": "Some of these results are doubtful; see the notes after them.", "structure": {"cell": {"a": 3.429, "c": 8.913}, "sites": [["Hf", "2a", 0, 0, 0], ["Ir", "2a", 0, 0, 0.3561], ["Au", "2a", 0, 0, 0.6753]], "relaxed_in": "r²SCAN", "starting_structure": "a calculated one from the Alexandria database"}, "values": {"sites": {"Hf": {"Vzz_1e21_V_per_m2": 7.96, "asymmetry": 0.0, "isotope": "177Hf", "quadrupole_coupling_size_MHz": 649, "highest_NQR_line_MHz": 139}, "Ir": {"Vzz_1e21_V_per_m2": -36.2, "asymmetry": 0.0, "isotope": "191Ir", "quadrupole_coupling_size_MHz": 714, "highest_NQR_line_MHz": 357}, "Au": {"Vzz_1e21_V_per_m2": -22.8, "asymmetry": 0.0, "Vzz_axis": "along c (along its bonds to Hf and Ir)", "isotope": "197Au", "quadrupole_coupling_size_MHz": 302, "highest_NQR_line_MHz": 151}}}, "ground_state": {"method": "r²SCAN", "program": "dft", "energy_above_hull_meV_per_atom": 99, "magnetic_order": "none"}, "notes_on_the_results": {"notes": ["By Löwdin's projections in the DFT code, Au's d orbitals hold 9.57 electrons, and dxy + dx²−y² − (dxz + dyz)/2 − dz² is +0.03, with z along the axis of Vzz. These counts move charge from anions to cations, so they compare only between sites with like neighbours, and to about 0.03 electron. A positive imbalance makes Vzz more positive, but uneven p orbitals, which aren't counted, often outweigh it.", "The gradient at Au is less sure than the known error says. Those of linear gold(I) were 11 to 38% too small, and those of square-planar gold(III) up to 1.9 mm/s off, most of all where the measured one is near zero.", "The gradient at Ir is less sure than the known error says.", "At Hf and Ir, a coarser mesh of k-points may change the gradient by up to a quarter, or by 0.04 × 10²¹ V/m² where it is small."]}, "run_times": {"this_property": ["r²SCAN single point with electric field gradients (3 atoms, 19,773 k-points): 2.1 min on 4 vCPUs (Intel Xeon).", "r²SCAN single point with electric field gradients on a coarser k-mesh as a check (3 atoms, 7,776 k-points): 82 s on 4 vCPUs (Intel Xeon).", "r²SCAN single point (3 atoms, 4,000 k-points): 31 s on 4 vCPUs (AMD EPYC).", "Together these used 16 vCPU-minutes."]}}